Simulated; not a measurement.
{"formula": "Mg2MnPd6", "space_group": "P4_2/mnm", "property": "magnetic ground state among collinear orders", "method": {"name": "r²SCAN", "program": "dft", "known_error": "On metals of V to Ni other than oxides and halides in our tests, it told rightly whether a magnet has a net moment or is an antiferromagnet in 82 of 96, made strong magnets' net moments 14% too large on average, and gave moments to 13 of 22 that have no magnetic order. Its competing phases and elements may have used any of our builds. Put on one zero, their energies agreed within 0.13 meV per atom in nine of ten, but about one magnetic run in fifty ended in another state."}, "notes": ["The moments are spins alone, and a site's is that within a sphere whose radius is about 0.4 of its atom's shortest bond.", "A label such as Pd1 counts that element's sites, in the structure's order.", "Moments that are too large can reverse the polarisation's sign, as they do in iron.", "In our tests r²SCAN made most magnetic metals' net moments too large, a few by over half. A weak moment can be several times too large, and even a large one may not be real."], "caution": "Some of these results are doubtful; see the notes after them.", "structure": {"cell": {"a": 8.151, "c": 4.104}, "sites": [["Mg", "4f", 0.3072, 0.3072, 0], ["Mn", "2a", 0, 0, 0], ["Pd", "4g", 0.3606, 0.6394, 0], ["Pd", "8i", 0.0197, 0.6706, 0]], "relaxed_in": "r²SCAN", "starting_structure": "a calculated one from the Alexandria database"}, "values": {"magnetic_order": "ferromagnetic", "kind_of_order_is_decided_in_this_method": false, "net_moment_μB_per_formula_unit": 4.52, "magnetisation_T": 0.39, "site_moments_μB": {"Mn": 4.05, "Pd1": 0.11, "Pd2": 0.06}, "spin_polarisation_at_fermi_level_percent": -7, "list_of_orders": [{"order": "parallel spins", "energy_meV_per_magnetic_atom": 0}, {"order": "spins opposed in none of the Mn–Mn pairs at 4.10 Å and all at 6.12 Å", "energy_meV_per_magnetic_atom": 4.0}, {"order": "spins opposed in none of the Mn–Mn pairs at 4.10 Å and 1/4 at 6.12 Å", "energy_meV_per_magnetic_atom": 15.0}, {"order": "spins opposed in all of the Mn–Mn pairs at 4.10 Å and half at 6.12 Å", "energy_meV_per_magnetic_atom": 27}]}, "ground_state": {"method": "r²SCAN", "program": "dft", "energy_above_hull_meV_per_atom": 20}, "notes_on_the_results": {"notes": ["By their coarse meshes of k-points, the list's energies can be several meV off.", "The polarisation is averaged over about 0.1 eV, and is negative since it favours the minority spin.", "The magnetic order is undecided, since the lowest states are too close to rank with confidence. One of them has opposed spins and no net moment, and the values are for another.", "This is the lowest state found from five collinear starts. The list's distances and energies, per Mn, are from rougher runs with fewer k-points, on the structure relaxed from parallel spins. With the full k-points, and relaxed only where that promised a gain, the best other state lies 1.6 meV per Mn higher. The list leaves out further states, from +31 up."]}}